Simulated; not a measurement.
{"formula": "Sr3Ga3TaSi2O14", "space_group": "P321", "property": "lattice thermal conductivity", "of": {"temperature_K": 300}, "method": {"name": "the phonons' Boltzmann equation with three-phonon, four-phonon and isotope scattering, and wave-like tunnelling between branches, on forces from r²SCAN", "program": "The DFT code, phono3py 4.13 and FourPhonon 1.3, with our own scripts for the force constants", "known_error": "In our test of r²SCAN near 300 K on 44 crystals that are bonded in three dimensions, it lay typically 13% above single crystals' measured values and 50% above polycrystals', and one in ten was off by a factor of 2."}, "notes": ["The conductivity is a mean over directions, for the perfect lattice as it is at 0 K, whether or not that survives to this temperature.", "The force constants were fitted to the forces in 62 randomly displaced supercells, with Born charges found by perturbation theory with r²SCAN.", "The strongest bonds set the cubic forces' share, which says little of a loosely held atom.", "The carriers' medians are weighted by the heat that each mode carries, and that of the free path needn't be the product of the other two. These medians follow whichever modes still carry the heat, so more scattering can raise them.", "Branches are counted from the lowest at each wavevector.", "The phonons' mesh has 225 wavevectors, and a listed mode's share of the heat is that of all its equivalent wavevectors together. The modes nearest Γ also stand for the longer waves that the mesh misses, so their shares, and those of the lowest frequencies, depend on the mesh.", "Tunnelling between branches is in the conductivity, and is left out of the shares of the heat and of the medians.", "The grains' walls are taken to scatter every phonon. The values by axis within one grain have the bulk crystal's tunnelling.", "An element's sites are numbered in the order in which the structure lists them.", "Wavevectors q are in the reciprocal axes of the conventional cell.", "The values leave out spin–orbit coupling.", "The remaining notes are on the crystal's structure and ground state.", "In a wide-gap oxide of Ti, V, Nb, Ta, Mo or W, the gap in r²SCAN is typically 0 to 15% below the measured edge of absorption, by our tests."], "structure": {"cell": {"a": 8.306, "c": 5.079}, "sites": [["Sr", "3e", 0.4282, 0, 0], ["Ga", "3f", 0.7457, 0, 0.5], ["Ta", "1a", 0, 0, 0], ["Si", "2d", "1/3", "2/3", 0.5357], ["O", "2d", "1/3", "2/3", 0.2214], ["O", "6g", 0.0949, 0.2218, 0.2311], ["O", "6g", 0.167, 0.6927, 0.6692]], "relaxed_in": "r²SCAN", "starting_structure": "a measured one from the Crystallography Open Database"}, "values": {"conductivity_W_per_m_K": 1.7, "conductivity_by_axis_W_per_m_K": {"a": 1.4, "b": 1.4, "c": 2.4}, "isotopically_pure_conductivity_W_per_m_K": 1.7, "conductivity_in_100_nm_grains_W_per_m_K": 1.5, "conductivity_by_axis_within_one_100_nm_grain_W_per_m_K": {"a": 1.2, "b": 1.2, "c": 2.0}, "frequency_below_which_heat_is_carried_in_100_nm_grains_cm-1": {"50%": 58, "90%": 238}, "percent_of_heat_by_the_lowest_three_branches_in_100_nm_grains": 65, "lattice_thermal_diffusivity_mm2_per_s": 0.75, "isochoric_heat_capacity_MJ_per_m3_K": 2.29, "heat_carriers": {"median_free_path_nm": 12, "median_speed_km_per_s": 2.5, "median_lifetime_ps": 6.0, "percent_of_heat_capacity_that_carries_half_the_heat": 0.79}, "frequency_below_which_heat_is_carried_cm-1": {"50%": 52, "90%": 227}, "percent_of_heat_by_frequency_cm-1": {"0 to 50": 47, "50 to 100": 28, "100 to 150": 8, "150 to 200": 5, "200 to 250": 5, "250 to 300": 2, "300 to 350": 1, "over 350": 5}, "percent_of_heat_by_branch": {"1": 29, "2": 32, "3": 10, "4": 2, "5": 2, "6": 1, "7 to 69": 25}, "modes_that_carry_the_most_heat": [{"branch": 1, "at": "q = (1/5, 0, 0)", "equivalent_wavevectors": 6, "frequency_cm-1": 27, "speed_km_per_s": 2.7, "lifetime_ps": 16, "percent_of_heat": 6.5}, {"branch": 2, "at": "q = (1/5, 0, 0)", "equivalent_wavevectors": 6, "frequency_cm-1": 29, "speed_km_per_s": 2.9, "lifetime_ps": 12, "percent_of_heat": 5.6}, {"branch": 3, "at": "q = (0, 0, 1/9)", "equivalent_wavevectors": 2, "frequency_cm-1": 45, "speed_km_per_s": 5.9, "lifetime_ps": 8.7, "percent_of_heat": 4.5}, {"branch": 2, "at": "q = (1/5, 0, 1/9)", "equivalent_wavevectors": 6, "frequency_cm-1": 35, "speed_km_per_s": 2.8, "lifetime_ps": 12, "percent_of_heat": 4.0}, {"branch": 2, "at": "q = (0, 1/5, 1/9)", "equivalent_wavevectors": 6, "frequency_cm-1": 36, "speed_km_per_s": 2.9, "lifetime_ps": 9.9, "percent_of_heat": 3.9}, {"branch": 2, "at": "q = (1/5, 1/5, 1/9)", "equivalent_wavevectors": 12, "frequency_cm-1": 53, "speed_km_per_s": 2.5, "lifetime_ps": 8.2, "percent_of_heat": 3.8}, {"branch": 1, "at": "q = (1/5, 0, 1/9)", "equivalent_wavevectors": 6, "frequency_cm-1": 33, "speed_km_per_s": 2.5, "lifetime_ps": 12, "percent_of_heat": 3.6}, {"branch": 1, "at": "q = (0, 1/5, 1/9)", "equivalent_wavevectors": 6, "frequency_cm-1": 35, "speed_km_per_s": 2.7, "lifetime_ps": 10, "percent_of_heat": 3.2}], "heat_capacity_weighted_anharmonic_linewidth_percent_of_frequency": 2.9, "cubic_forces_at_classical_thermal_displacements_percent_of_harmonic": 15, "four_phonon_percent_of_heat_carrying_phonons_scattering": 14, "tunnelling_percent_of_conductivity": 27}, "ground_state": {"method": "r²SCAN", "program": "dft", "energy_above_hull_meV_per_atom": 0, "magnetic_order": "none"}, "notes_on_the_results": {"notes": ["The conductivity would be 15% higher without four-phonon scattering, and unchanged in the relaxation-time approximation.", "Our own correction for the longest sound waves, which phono3py's mesh samples poorly, gives 12% of the conductivity.", "Tunnelling isn't calculated again for the mean values without four-phonon scattering, with one isotope of each element and in grains, but is held at 0.46 W/(m K).", "By the fitted force constants, the lowest optical mode at Γ is 64 cm⁻¹, with 71% of its kinetic energy on O (68% on O3) and 20% on Sr; and the lowest mode of the waves that double the cell, at M, is 55 cm⁻¹, moving the atoms mostly along c, with 38% of its kinetic energy on Ta, 29% on O (22% on O2), 20% on Ga and 12% on Sr.", "A separate calculation of its harmonic spectrum, by frozen waves, found no imaginary mode at its own wavevectors."]}, "run_times": {"this_property": ["Drawing of randomly displaced supercells: 3 s on 4 vCPUs (AMD EPYC).", "r²SCAN single point, 62 runs: from 15 s (69 atoms, 4 k-points) to 2.2 min (115 atoms, 6 k-points) on 4 vCPUs, summing to 45 min.", "r²SCAN single point, 2 runs (115 atoms, 2×2×2 k-mesh): 3 s each on one H100 GPU.", "r²SCAN single point, 2 runs (115 atoms): 10 s (2 k-points) and 14 s (4 k-points) on 16 vCPUs (AMD EPYC).", "r²SCAN DFPT permittivity and Born charges with their ground state (23 atoms, 36 k-points, further k-points of its own for the field's response): 1.8 min on 4 vCPUs (Intel Xeon Platinum 8259CL).", "phono3py and FourPhonon, phonon Boltzmann transport with three-phonon scattering and randomly sampled four-phonon processes, after a fit of force constants to given forces (23 atoms, 225 three-phonon q-points): 3.0 min on 16 vCPUs (Intel Xeon).", "Together these used 4.0 vCPU-hours and 7 s of an H100."]}}